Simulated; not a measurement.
{"material": "amorphous Zn₆₆Si₂₂Ga₁₂ oxide", "nominal_atomic_percent": {"Ga": 5.26, "O": 56.14, "Si": 9.65, "Zn": 28.95}, "how_its_cells_were_made": "The learned potential PET-MAD-S 1.6 cooled 6 melts of about 99 atoms (starting temperature 3400 to 3900 K) at 75 to 86 K/ps, with its pressure corrected to DFT's, to 45% of their starting temperature, and then to 300 K in a few ps. VASP, in r²SCAN+rVV10 without spin, then relaxed each glass's atoms and volume at 0 K. Springs kept the hot anions from pairing. So fast a quench leaves more disorder than a real glass has, and the composition may really crystallise or unmix.", "cell": "Number 2 of 6. One cell's values scatter about the glass's.", "atoms_in_the_cell": {"Ga": 4, "O": 54, "Si": 10, "Zn": 28}, "structure": {"method": "A learned potential's quench, last relaxed in r²SCAN+rVV10 by our DFT code.", "cubic_cell_side_angstrom": 10.503, "positions_angstrom": {"Ga": [[2.18, 10.17, 8.3], [0.91, 7.89, 10.01], [4.88, 3.71, 5.27], [4.99, 4.09, 2.32]], "O": [[7.24, 7.63, 6.0], [7.33, 3.8, 9.0], [1.26, 5.58, 3.04], [3.59, 3.02, 3.32], [7.38, 9.35, 8.4], [4.4, 7.03, 7.58], [9.93, 1.26, 1.51], [8.85, 4.37, 2.33], [5.65, 4.55, 6.71], [3.4, 0.99, 8.14], [4.13, 5.75, 2.3], [10.24, 8.27, 8.69], [0.3, 4.33, 5.7], [1.9, 9.17, 6.73], [7.2, 6.36, 8.73], [5.42, 8.5, 3.16], [8.35, 8.5, 3.77], [1.92, 6.34, 10.31], [5.59, 0.82, 2.74], [0.86, 2.58, 3.19], [7.99, 9.94, 1.59], [7.69, 6.87, 1.6], [3.38, 7.54, 4.63], [0.93, 3.53, 8.19], [0.66, 0.56, 8.82], [8.92, 5.27, 10.44], [8.62, 0.77, 9.81], [1.44, 5.99, 7.45], [7.3, 1.93, 1.15], [4.81, 2.75, 0.95], [3.9, 4.79, 9.2], [9.27, 0.79, 6.74], [9.37, 5.14, 7.8], [8.49, 5.86, 4.48], [3.2, 4.52, 5.5], [4.54, 1.93, 5.78], [3.34, 10.05, 4.11], [0.59, 10.37, 3.47], [7.18, 0.21, 5.19], [3.02, 8.39, 2.09], [10.04, 7.52, 5.48], [2.41, 0.55, 0.98], [1.56, 1.55, 5.81], [5.42, 0.31, 0.13], [9.08, 1.46, 4.0], [5.08, 7.86, 0.08], [1.4, 3.29, 0.61], [7.9, 2.82, 5.68], [2.54, 8.85, 9.57], [6.0, 4.0, 3.86], [4.87, 9.91, 6.66], [6.43, 4.77, 1.08], [0.27, 8.31, 1.17], [5.96, 1.56, 7.86]], "Si": [[8.25, 5.16, 8.97], [8.47, 7.41, 4.95], [5.75, 1.42, 1.26], [10.4, 1.28, 3.13], [8.37, 1.27, 5.47], [8.46, 0.8, 0.9], [7.98, 5.29, 1.29], [3.85, 8.63, 3.5], [0.38, 4.76, 7.27], [4.64, 0.96, 7.11]], "Zn": [[0.43, 1.82, 7.3], [2.05, 4.38, 9.68], [3.77, 6.89, 9.48], [3.68, 8.36, 6.42], [9.02, 8.28, 1.96], [2.68, 2.29, 1.81], [10.49, 5.82, 4.47], [6.75, 0.49, 9.2], [3.49, 5.28, 7.29], [0.56, 7.72, 7.05], [6.91, 9.85, 3.37], [1.46, 9.64, 1.92], [3.05, 5.73, 4.02], [6.2, 6.36, 7.0], [6.63, 8.03, 9.51], [5.68, 7.08, 1.8], [6.77, 9.42, 6.56], [5.56, 4.07, 9.87], [4.22, 1.24, 3.99], [0.28, 4.12, 2.02], [0.94, 1.51, 10.43], [1.81, 3.17, 4.9], [6.92, 3.15, 7.26], [7.92, 4.06, 4.14], [2.31, 6.55, 1.67], [1.63, 10.3, 5.14], [9.35, 10.0, 8.46], [3.89, 9.59, 0.38]]}}, "density": {"method": "The volume that VASP's r²SCAN+rVV10 gave after the learned potential's quench.", "known_error": "It was 4% from the measured density (root mean square) in 45 oxide glasses and dense films.", "g_per_cm3": 4.66}, "thermal_conductivity": {"method": "Calculated by the harmonic theory of Allen and Feldman, in r²SCAN+rVV10 without spin, by our plane-wave PAW DFT code. That relaxed the cell's atoms again at its volume, to 0.003 eV/Å, and found its force constants by perturbation theory, at 500 eV and Γ. They were interpolated to 4×4×4 wavevectors, with the long-ranged forces of the Born charges. A mode's diffusivity sums its couplings to the others by the heat flux, and we gave that sum's delta function a Gaussian's standard deviation of 1.2 meV, which is four spacings of the lower half of the modes. The modes have Bose–Einstein statistics, and the structure is frozen at every temperature. Anharmonicity, the long free paths of sound waves, any electrons' heat and a film's interfaces are left out.", "known_error": "It usually reads low, and it failed its check on films. For about 55 bulk oxide glasses at room temperature, it gave a median 0.8 of the measured value, and 0.65 to 1.1 for eight in ten. About a quarter of those were measured as diffusivities, which we multiplied by our own heat capacities. For 19 oxide and nitride films the median was 0.8 too, but that range was 0.5 to 1.6, and it predicted the changes between one laboratory's films no better than assuming none. In–Zn and In–Ga–Zn oxides read 0.45 to 0.75, and no oxide of Hf or Zr could be checked. Other temperatures are nearly unchecked, and the cold values can be much lower still, as Si₃N₄'s was at 100 K.", "at_300_k_w_per_m_k": 0.706, "along_x_y_and_z_at_300_k_w_per_m_k": [0.702, 0.668, 0.748], "by_temperature_w_per_m_k": {"100 K": 0.43, "150 K": 0.546, "200 K": 0.619, "250 K": 0.67, "300 K": 0.706, "400 K": 0.753, "500 K": 0.78, "600 K": 0.797}}, "dielectric_response": {"method": "Perturbation theory in r²SCAN+rVV10 by our DFT code, on a shifted 2×2×2 mesh, with the ions' part from the harmonic modes at Γ. One soft mode can dominate that part in a cell.", "known_error": "These weren't themselves checked against measurements. In 356 oxide cells both constants were a median 2% above those of a method in VASP, whose static constant erred by about 25% against measured oxides. That one was 1.6 to 1.8 times too high for five of nine films with much La or Zr, and only 0.4 to 0.6 of the four highest measured constants, those of Nb₂O₅, SrTa₂O₆, LaLuO₃ and a bismuth borate.", "electronic_dielectric_constant": 3.34, "static_dielectric_constant": 9.15, "mean_born_charges_e": {"Ga": 2.76, "O": -1.89, "Si": 3.2, "Zn": 2.1}}, "run_times": ["r²SCAN+rVV10 relaxation, perturbation theory with a field and Allen–Feldman sums in our DFT code (96 atoms): 599 s on 16 vCPUs (AMD EPYC)."]}